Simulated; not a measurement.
{"material": "amorphous Si₁₂Ge₉Te₆₀Se₁₉", "family": "selector and phase-change alloys", "design": {"base": "Te", "second": "Ge", "second_percent": 9, "third": "Se", "third_percent": 19, "fourth": "Si", "fourth_percent": 12}, "nominal_atomic_percent": {"Ge": 9.0, "Se": 19.0, "Si": 12.0, "Te": 60.0}, "method": "One cell of this glass, which learned potentials quenched from the melt and DFT then relaxed. One cell's values scatter about the glass's. The melts were cooled under a load, which was chosen to bring six trial glasses near their measured densities. So fast a quench leaves more disorder than a real glass has, and the composition may really crystallise or unmix. VASP then calculated the cells in r²SCAN+rVV10 at one k-point, without spin. A cell counts as relaxed if no force is over 0.15 eV/Å. A learned potential proposes how the ions follow a strain or a field, and directions in which it slides are pinned. That can leave one cell's modulus a fifth too high. The moduli are Voigt's averages, an upper bound. Neighbours are counted within 0.4 Å of the sum of their covalent radii but not across four-membered rings, and their means are over the atoms. The mean bond length averages each kind of bond's median. The formation energy is from the elements' crystals and molecules, whose runs had their own cutoff and k-meshes, with no correction. The electrons' responses are plain r²SCAN's. The spectrum is of independent electrons on a finer mesh, with the empty bands raised by HSE06's shift. Tauc's line is fitted where α is 100,000 to 400,000 per cm. The index is at 1550 nm, from that spectrum alone. The index leaves out the defects' absorption, below the Tauc gap or under 0.25 eV in r²SCAN. A nearly gapless cell's index can be a fifth from the others'.", "check_against_measurements": {"summary": "Against measurements on chalcogenide films and glasses, this method's mean error, and its root-mean-square error in a change, were: density 3% low and 4% (32 cases, and 1 with no value); Young's modulus 14% low and 20% (32 cases); index 7% high and 11% (18 cases); dielectric constant κ 4% high and 24% (8 cases, and 2 with no value); Tauc gap 22% low and 29% (27 cases). Over amorphous materials of all sorts, they were 1% high and 2% for 50 bond lengths, and 1% high and 13% for 53 coordination numbers. Between like materials the Tauc gap did no better than predicting no change. There were too few cases to judge dielectric constant κ. No formation energy or thermal conductivity was compared.", "properties": {"density": {"bar": "met", "least_change_taken_as_resolved": "10%"}, "Young's modulus": {"bar": "missed, with an error in a change of 20%, against a bar of 13% and 44% for predicting no change", "least_change_taken_as_resolved": "22%"}, "refractive index": {"bar": "missed, with an error in a change of 11%, against a bar of 3.5% and 22% for predicting no change", "least_change_taken_as_resolved": "13%"}, "mean bond length": {"bar": "missed, with an error in a change of 2.7% among films, against a bar of 2% and 22% for predicting no change", "least_change_taken_as_resolved": "4%"}, "mean coordination number": {"bar": "missed, with an error in a change of 13% (15% among films), against a bar of 10% and 69% for predicting no change", "least_change_taken_as_resolved": "17%"}}, "failed": {"Tauc gap, between like materials": "an error in a change of 29%, against a bar of 9% and 24% for predicting no change"}}, "atoms_in_the_cell": {"Ge": 9, "Se": 19, "Si": 12, "Te": 60}, "density_g_per_cm3": 4.857, "youngs_modulus_gpa": 15.13, "mean_coordination": 2.46, "mean_bond_length_angstrom": 2.577, "formation_energy_ev_per_atom": -0.036, "bulk_modulus_gpa": 13.714, "shear_modulus_gpa": 5.748, "failures": [], "structure_from_the_learned_potential": {"cubic_cell_side_angstrom": 15.032, "positions_angstrom": {"Ge": [[8.568, 11.982, 11.344], [9.053, 10.448, 5.337], [11.154, 7.917, 11.426], [10.701, 9.439, 13.534], [12.381, 2.259, 7.117], [11.788, 6.268, 7.773], [1.256, 1.942, 12.949], [7.855, 6.108, 9.785], [9.847, 12.148, 7.858]], "Se": [[0.132, 9.205, 1.136], [6.423, 14.683, 5.439], [12.965, 14.396, 0.579], [1.909, 3.707, 14.46], [4.825, 11.591, 4.23], [1.646, 10.176, 4.448], [12.861, 10.723, 13.609], [14.566, 11.739, 7.082], [0.582, 1.32, 2.441], [0.618, 12.645, 1.982], [13.016, 14.014, 4.368], [14.497, 6.476, 13.556], [14.012, 2.266, 12.304], [11.182, 11.037, 6.259], [0.883, 8.576, 7.749], [12.153, 11.166, 2.425], [2.485, 13.964, 5.33], [9.544, 14.496, 7.502], [14.758, 5.491, 1.912]], "Si": [[14.873, 4.599, 14.831], [13.881, 1.069, 3.936], [0.185, 14.645, 0.94], [1.049, 10.748, 8.49], [7.953, 3.184, 1.95], [13.426, 13.042, 2.351], [14.114, 7.248, 0.624], [13.063, 9.998, 0.683], [6.616, 0.995, 3.587], [0.007, 9.758, 5.998], [2.95, 11.725, 5.509], [4.557, 13.865, 4.343]], "Te": [[0.558, 6.019, 10.553], [5.887, 11.342, 14.144], [13.032, 7.907, 9.61], [5.674, 0.646, 13.485], [9.469, 2.147, 13.448], [7.235, 2.176, 11.794], [4.53, 0.313, 2.325], [0.66, 11.05, 10.966], [6.881, 5.68, 7.403], [9.143, 8.437, 9.72], [13.07, 2.878, 14.616], [10.533, 2.583, 5.312], [3.385, 6.787, 1.33], [3.116, 5.551, 11.739], [14.794, 1.848, 6.167], [10.89, 5.414, 12.197], [2.734, 3.687, 3.702], [5.464, 1.607, 8.789], [3.151, 11.074, 14.365], [7.513, 11.144, 7.345], [11.52, 0.439, 8.8], [8.783, 10.34, 1.398], [6.869, 3.412, 4.228], [8.666, 5.803, 13.852], [13.867, 6.112, 6.062], [6.501, 6.285, 11.972], [3.172, 6.365, 4.118], [10.886, 11.657, 10.195], [2.978, 8.479, 13.388], [13.257, 8.454, 4.754], [3.477, 9.573, 10.847], [5.912, 3.334, 0.445], [12.266, 2.823, 3.179], [6.052, 6.155, 0.885], [2.583, 14.763, 9.865], [9.307, 7.974, 4.653], [1.804, 14.69, 14.089], [7.761, 2.76, 7.778], [7.21, 13.757, 9.932], [6.199, 9.446, 1.242], [5.661, 8.301, 6.767], [4.165, 7.126, 9.638], [11.639, 7.876, 0.809], [14.045, 13.326, 11.253], [3.442, 11.451, 7.995], [3.751, 2.595, 6.228], [3.373, 5.061, 7.395], [8.446, 12.143, 3.417], [7.399, 9.652, 11.791], [0.743, 4.363, 8.351], [9.266, 12.898, 13.693], [9.664, 4.954, 1.684], [2.882, 2.247, 10.936], [14.895, 14.838, 9.128], [12.784, 4.031, 9.003], [9.315, 3.953, 9.936], [8.635, 0.745, 2.087], [5.173, 13.487, 11.747], [6.578, 7.516, 4.272], [10.686, 14.928, 12.47]]}}, "structure_relaxed_by_dft": {"cubic_cell_side_angstrom": 15.139, "positions_angstrom": {"Ge": [[8.581, 12.058, 11.414], [9.256, 10.587, 5.396], [11.172, 8.041, 11.489], [10.679, 9.457, 13.656], [12.435, 2.309, 7.196], [11.876, 6.536, 7.927], [1.217, 1.866, 13.107], [7.914, 6.113, 9.866], [9.981, 12.319, 7.952]], "Se": [[0.103, 9.343, 0.958], [6.418, 14.89, 5.54], [13.055, 14.463, 0.576], [1.929, 3.653, 14.567], [4.938, 11.683, 4.419], [1.728, 10.227, 4.541], [12.759, 10.893, 13.719], [14.726, 11.868, 7.112], [0.558, 1.247, 2.534], [0.541, 12.683, 2.072], [12.967, 14.093, 4.362], [14.697, 6.473, 13.612], [14.076, 2.222, 12.481], [11.351, 11.282, 6.309], [0.834, 8.659, 7.847], [12.217, 11.195, 2.456], [2.507, 14.013, 5.394], [9.547, 14.689, 7.731], [14.906, 5.599, 1.887]], "Si": [[15.035, 4.622, 14.937], [13.891, 1.026, 3.96], [0.159, 14.691, 1.027], [1.014, 10.844, 8.594], [7.987, 3.265, 2.001], [13.445, 13.102, 2.368], [14.264, 7.325, 0.533], [13.092, 10.085, 0.643], [6.627, 1.053, 3.66], [0.049, 9.853, 6.06], [3.001, 11.783, 5.614], [4.604, 13.963, 4.449]], "Te": [[0.749, 5.935, 10.589], [5.982, 11.355, 14.295], [13.134, 8.094, 9.792], [5.622, 0.725, 13.352], [9.577, 2.12, 13.534], [7.407, 2.087, 11.72], [4.56, 0.262, 2.397], [0.472, 11.081, 11.06], [6.844, 5.755, 7.441], [9.164, 8.484, 9.751], [13.202, 2.914, 14.786], [10.607, 2.545, 5.353], [3.313, 6.694, 1.393], [3.364, 5.657, 11.525], [14.8, 1.701, 6.234], [11.042, 5.488, 12.184], [2.761, 3.651, 3.649], [5.493, 1.686, 9.0], [3.226, 11.069, 14.414], [7.673, 11.251, 7.395], [11.457, 0.644, 9.008], [8.848, 10.316, 1.438], [6.841, 3.494, 4.249], [8.884, 5.629, 13.959], [13.873, 6.251, 6.151], [6.624, 6.27, 12.132], [3.284, 6.298, 4.211], [10.932, 11.733, 10.29], [3.129, 8.482, 13.431], [13.47, 8.55, 4.714], [3.373, 9.686, 10.91], [6.018, 3.379, 0.39], [12.325, 2.844, 3.221], [5.926, 6.192, 0.708], [2.477, 14.887, 9.824], [9.679, 8.107, 4.823], [1.769, 14.713, 14.268], [7.718, 2.822, 7.82], [7.186, 13.824, 9.993], [6.241, 9.471, 1.293], [5.898, 8.412, 6.537], [4.367, 7.431, 9.613], [11.771, 7.902, 0.761], [14.124, 13.475, 11.471], [3.43, 11.552, 8.134], [3.679, 2.622, 6.156], [3.393, 5.083, 7.317], [8.515, 12.165, 3.414], [7.426, 9.71, 11.873], [0.834, 4.261, 8.38], [9.237, 12.998, 13.772], [9.688, 5.046, 1.768], [2.752, 2.193, 11.012], [14.839, 14.889, 9.252], [12.904, 4.213, 8.994], [9.424, 3.935, 9.891], [8.651, 0.802, 2.164], [5.149, 13.548, 11.798], [7.028, 7.554, 4.179], [10.771, 14.96, 12.606]]}}, "run_times": ["melt and quench on a learned NEP in LAMMPS, and an anneal on PET-MAD-S 1.6, 6 runs (100 atoms): 1,067 to 1,116 s each on 4 vCPUs (AMD EPYC).", "r²SCAN+rVV10 relaxation in VASP, 6 runs (100 atoms): 780 to 1,522 s each on 16 vCPUs (AMD EPYC).", "r²SCAN response to a field in VASP, 3 runs (100 atoms): 6,301 to 13,716 s each on 16 vCPUs (AMD EPYC).", "r²SCAN+rVV10 force constants in VASP, 2 runs (100 atoms): 661 to 1,062 s each on 16 vCPUs (AMD EPYC).", "r²SCAN+rVV10 elastic constants in VASP, 6 runs (100 atoms): 1,237 to 1,712 s each on 16 vCPUs (AMD EPYC).", "HSE06 levels in VASP, 4 runs (100 atoms): 228 to 284 s each on 16 vCPUs (AMD EPYC).", "r²SCAN optical spectrum in VASP, 4 runs (100 atoms): 648 to 1,608 s each on 16 vCPUs (AMD EPYC, Intel Xeon).", "r²SCAN response to a field in VASP, with no result: 74 s on 16 vCPUs (Intel Xeon)."]}